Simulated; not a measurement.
{"formula": "Na2Ni2PaS4", "space_group": "C2/m", "property": "band gap", "method": {"name": "HSE06, without phonons or spin–orbit coupling, but for the values that name the coupling", "program": "dft", "known_error": "In our tests on 44 magnetic insulators of 3d metals, HSE06 missed the measured gap, mostly an edge of absorption, by 0.7 eV on average, and was usually too wide."}, "notes": ["Whether the gap is direct is judged in the zone of the magnetic cell, which is twice as large as the crystal's primitive cell and folds its bands.", "HSE06 can open a false gap in a magnetic chalcogenide, pnictide or intermetallic compound of V, Cr, Fe, Co or Ni that is really a metal, or make a real gap far too wide: in one of our tests three times the measured one.", "That is with the moments along c, and is only an estimate, since a magnet's band edges may be other states in the two methods.", "The remaining notes are on the crystal's structure and ground state.", "Few compounds of Pa have been made, so a missing competing phase is likelier than usual.", "r²SCAN's large moments can open a gap in a chalcogenide or pnictide of Fe, Co or Ni that is really a metal, as FeSe is, though a real gap may also be over twice as wide.", "r²SCAN can choose the wrong magnetic order, or give one to a crystal that really has none."], "values": {"band_gap_eV": 0.87, "gap_type": "indirect", "least_direct_gap_eV": 0.9, "band_gap_with_spin_orbit_eV": 0.86, "sizes_of_the_largest_moments_within_atomic_spheres_μB": {"Ni": 0.59}}, "structure": {"cell": {"a": 13.633, "b": 3.773, "c": 7.163, "beta": 111.94}, "sites": [["Na", "4i", 0.1362, 0, 0.5683], ["Ni", "4i", 0.3168, 0, 1.0024], ["Pa", "2a", 0, 0, 0], ["S", "4i", 0.2088, 0, 0.1892], ["S", "4i", 0.4816, 0, 0.2532]], "relaxed_in": "r²SCAN", "starting_structure": "a calculated one from the Alexandria database"}, "ground_state": {"method": "r²SCAN", "program": "dft", "energy_above_hull_meV_per_atom": 53, "band_gap_eV": 0.19, "band_gap_with_spin_orbit_eV": 0.17, "magnetic_order": "antiferromagnetic"}, "notes_on_the_results": {"notes": ["The gap with spin–orbit coupling is HSE06's, less the 0.01 eV that the coupling takes from the gap in r²SCAN on this structure.", "The coupling changes the ground state's gap by at most a third, and on average narrows its direct gaps by under a third of the least one, so the bands are taken not to be inverted by it."]}, "run_times": {"this_property": ["HSE06 single point with band energies, 3 runs (18 atoms, 3×3×3 k-mesh, spin-polarised): from 20 min (bands at 14 k-points) to 28 min (bands at 7 k-points) on 16 vCPUs, summing to 69 min.", "PBEsol+U single point, 2 runs (18 atoms, 8 k-points, spin-polarised): 18 s to 1.9 min each on 4 vCPUs (Intel Xeon).", "PBEsol+U single point (18 atoms, 8 k-points, spin-polarised): 49 s on 16 vCPUs (Intel Xeon).", "PBEsol+U search for the lowest filling of the orbitals (18 atoms, 8 k-points, spin-polarised, light settings): 4.6 min on 4 vCPUs (Intel Xeon).", "HSE06 single point with band energies, with its SCF unconverged, 2 runs (18 atoms, 3×3×3 k-mesh, bands at 14 k-points, spin-polarised): 2.2 to 5.0 min each on 16 vCPUs.", "Together these used 21 vCPU-hours."]}}